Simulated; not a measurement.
{"formula": "Cu5O4(PO4)2", "space_group": "P2_1/c", "property": "band gap", "method": {"name": "HSE06, without phonons or spin–orbit coupling", "program": "The DFT code, with its own PAW data", "known_error": "In our tests on nine magnetic oxides of copper, HSE06's gap was always wider than the measured one, by 1.4 eV on average."}, "notes": ["HSE06 can hold up moments and open a false gap in a compound of more than divalent copper that is really a metal.", "The remaining notes are on the crystal's structure and ground state.", "Without a U, r²SCAN can turn an insulating oxide or halide with moments into a metal.", "r²SCAN can give a metal moments that are too large, or that the real one lacks, and can choose the wrong order."], "caution": "The crystal's structure or ground state is in some doubt; see the notes after the results.", "structure": {"cell": {"a": 4.548, "b": 10.19, "c": 8.76, "beta": 92.48}, "sites": [["Cu", "2a", 0, 0, 0], ["Cu", "4e", 0.0308, 0.2367, 0.3665], ["Cu", "4e", 0.0492, 0.5693, 0.864], ["P", "4e", 0.4858, 0.6937, 0.3885], ["O", "4e", 0.135, 0.0868, 0.8299], ["O", "4e", 0.1427, 0.578, 0.0729], ["O", "4e", 0.262, 0.7161, 0.7921], ["O", "4e", 0.3022, 0.6184, 0.5026], ["O", "4e", 0.3295, 0.2051, 0.518], ["O", "4e", 0.3258, 0.1133, 0.2118]], "relaxed_in": "r²SCAN", "starting_structure": "a calculated one from the Materials Project"}, "values": {"band_gap_eV": 1.15, "gap_type": "between opposite spins", "least_direct_gap_eV": null, "sizes_of_the_largest_moments_within_atomic_spheres_μB": {"Cu": 0.75, "O": 0.22}}, "ground_state": {"method": "r²SCAN", "program": "dft", "energy_above_hull_meV_per_atom": 111, "band_gap_eV": 0.0, "magnetic_order": "ferromagnetic", "kind_of_order_is_decided_in_this_method": false}, "notes_on_the_results": {"notes": ["The valence top is in the majority spin, and the conduction bottom in the other.", "By itself the majority spin has a gap of 1.31 eV, and the minority spin one of 1.25.", "The band edges were sought over the whole zone, but the least direct gap wasn't.", "HSE06's state is the lowest that the DFT code found in a search among other orbitals, spin states and valences, in the ground state's cell and magnetic order.", "It lies 3.9 meV per atom below the state that HSE06 reaches without a search, which has no gap.", "That search began from the moments of a lower state that a first one had met.", "Atoms of Cu whose moments are alike in size in r²SCAN, at about 0.31 μB, have from 0.03 to 0.75 μB in it.", "Its electrons have less symmetry than the structure, which wasn't relaxed in that state.", "A distortion would probably widen the gap.", "The search can miss a lower state, and doesn't try orders of the charges or orbitals that need a larger cell.", "The gap is from a k-mesh of 54 points, and changes by under 1% on one of 128.", "The structure was relaxed as a metal's, since r²SCAN leaves it no gap.", "The remaining notes are on the crystal's structure and ground state.", "Another structure of this formula, one from the Materials Project in space group P-1, lies 19 meV per atom below the crystal.", "The magnetic order is undecided, since the lowest states are too close to rank with confidence."]}, "run_times": {"this_property": ["HSE06 single point (38 atoms, 54 k-points, spin-polarised): 7.7 min on 16 vCPUs (Intel Xeon).", "HSE06 first search for a lower state of the electrons (38 atoms, 54 k-points, spin-polarised): 51 min on 16 vCPUs (Intel Xeon).", "HSE06 single point from a lower state's moments (38 atoms, 54 k-points, spin-polarised): 8.4 min on 16 vCPUs (Intel Xeon).", "HSE06 search for a lower state of the electrons (38 atoms, 54 k-points, spin-polarised): 12 min on 16 vCPUs (Intel Xeon).", "HSE06 single point with a search for the band edges (38 atoms, 54 k-points, spin-polarised): 2.7 min on 16 vCPUs (Intel Xeon).", "HSE06 single point with a search for the band edges, on a denser k-mesh (38 atoms, 128 k-points, spin-polarised): 15 min on 16 vCPUs (Intel Xeon).", "Together these used 26 vCPU-hours."]}}